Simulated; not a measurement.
{"formula": "ScIrF6", "space_group": "R-3", "property": "spin–orbit splittings at the band edges", "method": {"name": "r²SCAN with spin–orbit coupling", "program": "dft", "known_error": "In our tests on 11 semiconductors with no atom heavier than tellurium, r²SCAN's split-off energies were typically 5% under the measured ones (in Carrier and Wei, arXiv:cond-mat/0403409), while its gaps are usually too narrow, and its spin splittings have had only one test against measurement (Sakano et al., arXiv:1205.3005)."}, "notes": ["The bands, and so the gap, were made self-consistent with spin–orbit coupling, with no atom moved.", "The crystal has an inversion, which with time reversal keeps every level twofold, so no band's spins are split.", "Coordinates of k are in the reciprocal axes of the conventional cell.", "The remaining notes are on the crystal's structure and ground state.", "In our tests on compounds of Rh, Ir, Pd, Pt or Au with oxygen or a halogen, the gap in r²SCAN was typically 30 to 50% narrower than HSE06's, which may itself be too wide.", "With spin–orbit coupling a gap in r²SCAN is usually too narrow, so it needn't be nearer the real one than the gap without."], "values": {"r²SCAN_gap_without_the_coupling_eV": 2.58, "r²SCAN_gap_with_the_coupling_eV": 2.21, "valence_top_at": "zone-boundary point k = (0, 0, 1.5)", "conduction_bottom_at": "Γ", "valence_split_off_energy_eV": 0.77, "valence_spin_splitting_meV": 0, "valence_spin_splitting_coefficient_α_eV_Å": 0, "conduction_spin_splitting_meV": 0, "conduction_spin_splitting_coefficient_α_eV_Å": 0}, "structure": {"cell": {"a": 5.144, "c": 14.101}, "sites": [["Sc", "3a", 0, 0, 0], ["Ir", "3b", 0, 0, 0.5], ["F", "18f", 0.0029, 0.3694, 0.2502]], "relaxed_in": "r²SCAN", "starting_structure": "a calculated one from the Alexandria database"}, "ground_state": {"method": "r²SCAN", "program": "dft", "energy_above_hull_meV_per_atom": 20, "magnetic_order": "none"}, "notes_on_the_results": {"notes": ["Without the coupling, the valence edge at the zone-boundary point k = (0, 0, 1.5) has three levels within 54 meV. With it, the second pair of levels there lies 754 meV lower than the first, and the third 792 meV lower. That fits one threefold level which the crystal field has split, with a split-off energy of 772 meV, though the levels' orbitals weren't examined. The coupling has the reverse of its sign in p orbitals, so papers often give this energy a minus sign.", "Without the coupling, the conduction edge isn't a threefold level that lies clear of the other bands, so it gets no split-off energy."]}, "run_times": {"this_property": ["r²SCAN+SOC single point with band energies (8 atoms, 98 k-points, with a search for the band edges over many further k-points): 7 s on 16 vCPUs (AMD EPYC)."]}}